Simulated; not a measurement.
{"formula": "La2Co2Ag", "space_group": "Cmmm", "property": "magnetic moments under pressure", "method": {"name": "r²SCAN, from cells of slightly less and more volume with the shape and atoms relaxed, at 0 K", "program": "dft", "known_error": "In our tests of r²SCAN on three strongly magnetic metals, the net moment's fall with pressure was within 12% of the measured one in two of them, but three times too small in YFe₂, and in 29 crystals whose d ln m/d ln V was 1 or more, another meta-GGA found no magnetic order in half, and typically differed by a factor of two in the rest."}, "notes": ["The remaining notes are on the crystal's structure and ground state.", "r²SCAN puts the magnetic metals Cr, Fe and Co too low in energy beside many of their compounds, so one that has been made can seem unstable, most of all where that element is among its competing phases.", "r²SCAN can give a metal moments that are too large, or that the real one lacks, and can choose the wrong order."], "structure": {"cell": {"a": 3.945, "b": 14.193, "c": 4.057}, "sites": [["La", "4i", 0, 0.1316, 0], ["Co", "4j", 0, 0.2879, 0.5], ["Ag", "2c", 0.5, 0, 0.5]], "relaxed_in": "r²SCAN", "starting_structure": "a calculated one from the Alexandria database"}, "values": {"log_moment_slope_with_log_volume": 0.88, "hydrostatic_bulk_modulus_GPa": 55.8}, "ground_state": {"method": "r²SCAN", "program": "dft", "energy_above_hull_meV_per_atom": 49, "magnetic_order": "antiferromagnetic"}, "notes_on_the_results": {"notes": ["With 2% less and more volume (steps of 0.02 in ln V), and the shape and atoms relaxed, in the same magnetic order, the pressure changes by +1.18 and −1.06 GPa, which is a bulk modulus of 55.8 GPa. Each 1% of volume changes a by 0.25%, b by 0.48% and c by 0.27%.", "The integral of the spin density's size, which is 0.83 μB per atom, changes by −1.79% when squeezed and by +1.74% when stretched, so d ln m/d ln V is 0.88."]}, "run_times": {"this_property": ["r²SCAN relaxation in a fixed cell, 6 runs (10 atoms, 400 k-points, spin-polarised): from 14 s (1 step) to 53 s (4 steps) on 16 vCPUs, summing to 3.2 min."]}}